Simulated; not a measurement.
{"formula": "C10H14O5", "space_group": "P-1", "property": "band gap", "method": {"name": "HSE06, without phonons or spin–orbit coupling, but for the values that name the coupling", "program": "dft", "known_error": "In our tests on crystals of molecules or rare-gas atoms, HSE06's gap was 2 to 4.6 eV narrower than our G₀W₀'s and 3.8 narrower than one measured band gap, though 0.3 above one edge of absorption."}, "structure": {"cell": {"a": 7.324, "b": 8.26, "c": 8.874, "alpha": 85, "beta": 68.8, "gamma": 81.5}, "sites": [["C", "2i", 0.0188, 0.3964, 0.2862], ["C", "2i", 0.0819, 0.5618, 0.2818], ["C", "2i", 0.1473, 0.6236, 0.7558], ["C", "2i", 0.1917, 0.7921, 0.7701], ["C", "2i", 0.1908, 0.9141, 0.6291], ["C", "2i", 0.2765, 0.5109, 0.8011], ["C", "2i", 0.2798, 0.8622, 0.4587], ["C", "2i", 0.2915, 0.3304, 0.8191], ["C", "2i", 0.4021, 0.7545, 0.7816], ["C", "2i", 0.4328, 0.8488, 0.9067], ["H", "2i", 0.0248, 0.3644, 0.6203], ["H", "2i", 0.022, 0.9765, 0.8811], ["H", "2i", 0.0898, 0.6307, 0.1694], ["H", "2i", 0.2819, 0.2772, 0.7144], ["H", "2i", 0.2254, 0.547, 0.2953], ["H", "2i", 0.3319, 0.7319, 0.4508], ["H", "2i", 0.1692, 0.8946, 0.4018], ["H", "2i", 0.1714, 0.2908, 0.9252], ["H", "2i", 0.3321, 0.8211, 0.0278], ["H", "2i", 0.3241, 0.2508, 0.359], ["H", "2i", 0.4031, 0.9322, 0.3969], ["H", "2i", 0.4047, 0.9796, 0.88], ["H", "2i", 0.4315, 0.2831, 0.8328], ["H", "2i", 0.4145, 0.1803, 0.0996], ["O", "2i", 0.0547, 0.8626, 0.9129], ["O", "2i", 0.1103, 0.2713, 0.3273], ["O", "2i", 0.1164, 0.0541, 0.6646], ["O", "2i", 0.4119, 0.5773, 0.8347], ["O", "2i", 0.4563, 0.234, 0.3695]], "relaxed_in": "r²SCAN+rVV10", "starting_structure": "a measured one from the Crystallography Open Database"}, "values": {"band_gap_eV": 4.53, "gap_type": "direct", "valence_top_at": "Γ", "conduction_bottom_at": "Γ", "least_direct_gap_eV": 4.53, "band_gap_with_spin_orbit_eV": 4.53}, "ground_state": {"method": "r²SCAN+rVV10", "program": "dft", "energy_above_hull_meV_per_atom": 191, "band_gap_eV": 3.58, "magnetic_order": "none"}, "notes_on_the_results": {"notes": ["Spin–orbit coupling doesn't change the gap in r²SCAN on this structure, and so is taken not to change HSE06's.", "The remaining notes are on the crystal's structure and ground state.", "Its volume ends 6% smaller than in the measured structure from which it began. The calculation leaves out thermal and zero-point expansion."]}, "run_times": {"this_property": ["HSE06 single point with band energies (58 atoms, 12 k-points, bands at 6 k-points): 24 s on 16 vCPUs (AMD EPYC).", "r²SCAN single point, 2 runs (58 atoms): 7 s (24 k-points) and 19 s (80 k-points) on 16 vCPUs.", "r²SCAN single point with band energies, 2 runs (58 atoms, 24 k-points): 8 s (bands at 7 k-points) and 19 s (bands at 106 k-points) on 16 vCPUs (AMD EPYC).", "r²SCAN+SOC single point with band energies (58 atoms, 24 k-points, with a search for the band edges over many further k-points): 41 s on 16 vCPUs (AMD EPYC).", "Together these used 31 vCPU-minutes.", "Of these, the runs added for a study of the band edges with spin–orbit coupling (methods run: r²SCAN, r²SCAN+SOC) used 25 vCPU-minutes.", "A calculation may also rest on runs that weren't added for it."]}}